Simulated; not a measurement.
{"formula": "MnRh4CuAl2", "space_group": "P4/mmm", "property": "magnetic moments under pressure", "method": {"name": "r²SCAN, from cells of slightly less and more volume with the shape and atoms relaxed, at 0 K", "program": "dft", "known_error": "In our tests of r²SCAN on three strongly magnetic metals, the net moment's fall with pressure was within 12% of the measured one in two of them, but three times too small in YFe₂, and in 29 crystals whose d ln m/d ln V was 1 or more, another meta-GGA found no magnetic order in half, and typically differed by a factor of two in the rest."}, "notes": ["The remaining notes are on the crystal's structure and ground state.", "r²SCAN can give a metal moments that are too large, or that the real one lacks, and can choose the wrong order."], "values": {"log_moment_slope_with_log_volume": 0.54, "hydrostatic_bulk_modulus_GPa": 204}, "structure": {"cell": {"a": 4.214, "c": 5.961}, "sites": [["Mn", "1a", 0, 0, 0], ["Rh", "4i", 0, 0.5, 0.252], ["Cu", "1d", 0.5, 0.5, 0.5], ["Al", "1b", 0, 0, 0.5], ["Al", "1c", 0.5, 0.5, 0]], "relaxed_in": "r²SCAN", "starting_structure": "a calculated one from the Open Quantum Materials Database"}, "ground_state": {"method": "r²SCAN", "program": "dft", "energy_above_hull_meV_per_atom": 10, "magnetic_order": "antiferromagnetic"}, "notes_on_the_results": {"notes": ["With 2% less and more volume (steps of 0.02 in ln V), and the shape and atoms relaxed, in the same magnetic order, the pressure changes by +4.28 and −3.89 GPa, which is a bulk modulus of 204 GPa. Each 1% of volume changes a by 0.34% and c by 0.33%.", "The integral of the spin density's size, which is 0.59 μB per atom, changes by −1.09% when squeezed and by +1.07% when stretched, so d ln m/d ln V is 0.54."]}, "run_times": {"this_property": ["r²SCAN relaxation in a fixed cell, 8 runs (16 atoms, 432 k-points, spin-polarised): from 30 s (1 step) to 48 s (3 steps) on 16 vCPUs (AMD EPYC), summing to 5.1 min."]}}